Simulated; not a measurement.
{"material": "amorphous Ga₀.₆Si₀.₄O₁.₂₄N₀.₃₁ on 4H-SiC", "family": "amorphous insulators on GaN and silicon carbide", "design": {"channel": "4H-SiC", "host": "Ga", "guest": "Si", "share": 0.4, "nitrogen": 0.2}, "what": "one periodic stack of amorphous Ga₀.₆Si₀.₄O₁.₂₄N₀.₃₁ and 4H-SiC(0001), with two interfaces", "formula": "Ga27C120H24N15O66Si138", "method": "Quenched from the melt with the learned potential PET-MAD, and partly relaxed in r²SCAN with the channel's inner planes held. The barriers use this stack's line-up, HSE06 edges for the channel, and dielectric-dependent PBE0 edges for the vibrating glass. The channel is two mirrored halves, whose backs are capped with hydrogen and face each other across a gap.", "check_against_measurements": {"summary": "Barriers for holes were compared with 18 photoemission values from three groups, mostly of simple oxides on GaN. A change of insulator within one group's values was 0.63 eV off, against 1.03 eV for predicting no change, but among the metal oxides alone it was hardly better than predicting no change. Barriers for electrons failed the same check (1.6 eV off, no better than no change), and oxynitrides, the interface's own dipole and the other properties are unchecked.", "properties": {"barrier for holes": {"bar": "missed, with an error in a change of 0.63 eV, where 0.5 was allowed and predicting no change gives 1.03", "least_change_taken_as_resolved": "0.65 eV"}}, "failed": {"barrier for electrons": "an error in a change of 1.63 eV, against a bar of 0.50 and 1.60 for predicting no change"}}, "known_limit": "Against 12 measured cases on GaN and SiC, ten of this method's conduction edges were within about 0.8 eV, as often high as low. MgO's was about 3 eV too low, and that of an oxide of Al and Ti 1.5 eV too high. So a change in the barrier for electrons between insulators was no better than predicting none.", "caveats": ["By our own rule, a cell is partly crystallised if its cations' strongest Bragg peak is over half a perfect crystal's. Glassy ones have 0.15 to 0.4 of it, and some lie between.", "The hybrid's gaps of these glasses can miss those of real films by about 2 eV either way. Silica's is 9.9 eV against a measured 8.9 (Afanas'ev and Stesmans, 2000), and MgO's barriers on GaN are 2.3 eV for holes and 0.1 for electrons, against a measured 1.2 and 2.8 (Supardan and colleagues, 2019)."], "quench_ps": 13.8, "partly_crystallised": false, "strongest_bragg_peak_of_the_cations": 0.207, "barriers_ev": {"electrons": -0.189, "holes": 2.189}, "r2scan_gap_at_one_k_point_ev": 2.049, "largest_force_left_ev_angstrom": 0.053, "structure_from_learned_potential": {"lattice_angstrom": [[9.228, 5.328, 0.0], [-9.228, 5.328, 0.0], [0.0, 0.0, 45.911]], "sites_fractional": [["Si", 0.0013, 0.5016, 0.5983], ["Si", 0.1669, 0.8342, 0.5965], ["Si", 0.0, 0.0056, 0.5998], ["Si", 0.1746, 0.3388, 0.5991], ["Si", 0.3338, 0.667, 0.595], ["Si", 0.3378, 0.1675, 0.5975], ["Si", 0.5015, 0.5022, 0.595], ["Si", 0.6718, 0.8316, 0.5977], ["Si", 0.4978, 0.9981, 0.5941], ["Si", 0.6667, 0.3392, 0.597], ["Si", 0.8377, 0.6712, 0.5983], ["Si", 0.8237, 0.1603, 0.5986], ["C", 0.1656, 0.6658, 0.5828], ["C", 0.3332, 0.9999, 0.5822], ["C", 0.1685, 0.1684, 0.5852], ["C", 0.3336, 0.5006, 0.5816], ["C", 0.5042, 0.8336, 0.5831], ["C", 0.5005, 0.3346, 0.5828], ["C", 0.6711, 0.6671, 0.5831], ["C", 0.834, 0.0017, 0.5839], ["C", 0.6654, 0.1695, 0.5834], ["C", 0.8362, 0.5037, 0.5841], ["C", 0.0, 0.8383, 0.5841], ["C", 0.9981, 0.3304, 0.5865], ["Si", 0.1659, 0.6661, 0.542], ["Si", 0.3329, 0.9999, 0.5416], ["Si", 0.1666, 0.1667, 0.5431], ["Si", 0.3327, 0.4994, 0.5415], ["Si", 0.501, 0.8331, 0.5419], ["Si", 0.4999, 0.3333, 0.5419], ["Si", 0.668, 0.6671, 0.5421], ["Si", 0.8338, 0.0005, 0.5426], ["Si", 0.6669, 0.1676, 0.542], ["Si", 0.8341, 0.5013, 0.5425], ["Si", 0.9995, 0.8346, 0.5427], ["Si", 0.9996, 0.3325, 0.5433], ["C", 0.1667, 0.5, 0.5285], ["C", 0.3333, 0.8333, 0.5285], ["C", 0.1667, 1.0, 0.5285], ["C", 0.3333, 0.3333, 0.5285], ["C", 0.5, 0.6667, 0.5285], ["C", 0.5, 0.1667, 0.5285], ["C", 0.6667, 0.5, 0.5285], ["C", 0.8333, 0.8333, 0.5285], ["C", 0.6667, 1.0, 0.5285], ["C", 0.8333, 0.3333, 0.5285], ["C", 0.0, 0.6667, 0.5285], ["C", 0.0, 0.1667, 0.5285], ["Si", 0.1667, 0.5, 0.4872], ["Si", 0.3333, 0.8333, 0.4872], ["Si", 0.1667, 1.0, 0.4872], ["Si", 0.3333, 0.3333, 0.4872], ["Si", 0.5, 0.6667, 0.4872], ["Si", 0.5, 0.1667, 0.4872], ["Si", 0.6667, 0.5, 0.4872], ["Si", 0.8333, 0.8333, 0.4872], ["Si", 0.6667, 1.0, 0.4872], ["Si", 0.8333, 0.3333, 0.4872], ["Si", 0.0, 0.6667, 0.4872], ["Si", 0.0, 0.1667, 0.4872], ["C", 0.1667, 0.6667, 0.4735], ["C", 0.3333, 0.0, 0.4735], ["C", 0.1667, 0.1667, 0.4735], ["C", 0.3333, 0.5, 0.4735], ["C", 0.5, 0.8333, 0.4735], ["C", 0.5, 0.3333, 0.4735], ["C", 0.6667, 0.6667, 0.4735], ["C", 0.8333, 0.0, 0.4735], ["C", 0.6667, 0.1667, 0.4735], ["C", 0.8333, 0.5, 0.4735], ["C", 0.0, 0.8333, 0.4735], ["C", 0.0, 0.3333, 0.4735], ["Si", 0.1667, 0.6667, 0.4324], ["Si", 0.3333, 0.0, 0.4324], ["Si", 0.1667, 0.1667, 0.4324], ["Si", 0.3333, 0.5, 0.4324], ["Si", 0.5, 0.8333, 0.4324], ["Si", 0.5, 0.3333, 0.4324], ["Si", 0.6667, 0.6667, 0.4324], ["Si", 0.8333, 0.0, 0.4324], ["Si", 0.6667, 0.1667, 0.4324], ["Si", 0.8333, 0.5, 0.4324], ["Si", 0.0, 0.8333, 0.4324], ["Si", 0.0, 0.3333, 0.4324], ["C", 1.0, 0.5, 0.4188], ["C", 0.1667, 0.8333, 0.4188], ["C", 0.0, 0.0, 0.4188], ["C", 0.1667, 0.3333, 0.4188], ["C", 0.3333, 0.6667, 0.4188], ["C", 0.3333, 0.1667, 0.4188], ["C", 0.5, 0.5, 0.4188], ["C", 0.6667, 0.8333, 0.4188], ["C", 0.5, 1.0, 0.4188], ["C", 0.6667, 0.3333, 0.4188], ["C", 0.8333, 0.6667, 0.4188], ["C", 0.8333, 0.1667, 0.4188], ["Si", 1.0, 0.5, 0.3775], ["Si", 0.1667, 0.8333, 0.3775], ["Si", 0.0, 0.0, 0.3775], ["Si", 0.1667, 0.3333, 0.3775], ["Si", 0.3333, 0.6667, 0.3775], ["Si", 0.3333, 0.1667, 0.3775], ["Si", 0.5, 0.5, 0.3775], ["Si", 0.6667, 0.8333, 0.3775], ["Si", 0.5, 1.0, 0.3775], ["Si", 0.6667, 0.3333, 0.3775], ["Si", 0.8333, 0.6667, 0.3775], ["Si", 0.8333, 0.1667, 0.3775], ["C", 0.1667, 0.6667, 0.3638], ["C", 0.3333, 0.0, 0.3638], ["C", 0.1667, 0.1667, 0.3638], ["C", 0.3333, 0.5, 0.3638], ["C", 0.5, 0.8333, 0.3638], ["C", 0.5, 0.3333, 0.3638], ["C", 0.6667, 0.6667, 0.3638], ["C", 0.8333, 0.0, 0.3638], ["C", 0.6667, 0.1667, 0.3638], ["C", 0.8333, 0.5, 0.3638], ["C", 0.0, 0.8333, 0.3638], ["C", 0.0, 0.3333, 0.3638], ["H", 0.1667, 0.6667, 0.3405], ["H", 0.3333, 0.0, 0.3405], ["H", 0.1667, 0.1667, 0.3405], ["H", 0.3333, 0.5, 0.3405], ["H", 0.5, 0.8333, 0.3405], ["H", 0.5, 0.3333, 0.3405], ["H", 0.6667, 0.6667, 0.3405], ["H", 0.8333, 0.0, 0.3405], ["H", 0.6667, 0.1667, 0.3405], ["H", 0.8333, 0.5, 0.3405], ["H", 0.0, 0.8333, 0.3405], ["H", 0.0, 0.3333, 0.3405], ["Si", 0.998, 0.5068, 1.0], ["Si", 0.1665, 0.8395, 0.0007], ["Si", 0.9975, 0.0018, 0.0011], ["Si", 0.1651, 0.3331, 0.9998], ["Si", 0.3334, 0.6685, 0.999], ["Si", 0.3274, 0.1677, 0.0005], ["Si", 0.4994, 0.498, 0.0004], ["Si", 0.6698, 0.8353, 0.9998], ["Si", 0.4999, 0.0017, 0.9995], ["Si", 0.6591, 0.3295, 0.0009], ["Si", 0.8304, 0.6674, 0.9983], ["Si", 0.8341, 0.1775, 0.998], ["C", 0.1675, 0.6704, 0.013], ["C", 0.3337, 0.003, 0.0138], ["C", 0.1636, 0.1681, 0.0147], ["C", 0.3329, 0.5015, 0.0126], ["C", 0.5, 0.8335, 0.0126], ["C", 0.4967, 0.3325, 0.015], ["C", 0.6659, 0.6666, 0.0134], ["C", 0.8316, 0.0062, 0.013], ["C", 0.6657, 0.1678, 0.0137], ["C", 0.8287, 0.5, 0.0127], ["C", 0.9961, 0.8322, 0.0138], ["C", 0.0015, 0.34, 0.0129], ["Si", 0.1671, 0.6672, 0.0546], ["Si", 0.3336, 0.0008, 0.0548], ["Si", 0.1662, 0.167, 0.0552], ["Si", 0.3333, 0.5003, 0.0544], ["Si", 0.5, 0.8332, 0.0543], ["Si", 0.4994, 0.3329, 0.0553], ["Si", 0.667, 0.6666, 0.0546], ["Si", 0.8328, 0.0016, 0.0544], ["Si", 0.6666, 0.1667, 0.0547], ["Si", 0.8324, 0.5001, 0.0545], ["Si", 0.9989, 0.8327, 0.0548], ["Si", 0.0, 0.3342, 0.0544], ["C", 0.1667, 0.5, 0.0684], ["C", 0.3333, 0.8333, 0.0684], ["C", 0.1667, 1.0, 0.0684], ["C", 0.3333, 0.3333, 0.0684], ["C", 0.5, 0.6667, 0.0684], ["C", 0.5, 0.1667, 0.0684], ["C", 0.6667, 0.5, 0.0684], ["C", 0.8333, 0.8333, 0.0684], ["C", 0.6667, 1.0, 0.0684], ["C", 0.8333, 0.3333, 0.0684], ["C", 0.0, 0.6667, 0.0684], ["C", 0.0, 0.1667, 0.0684], ["Si", 0.1667, 0.5, 0.1097], ["Si", 0.3333, 0.8333, 0.1097], ["Si", 0.1667, 1.0, 0.1097], ["Si", 0.3333, 0.3333, 0.1097], ["Si", 0.5, 0.6667, 0.1097], ["Si", 0.5, 0.1667, 0.1097], ["Si", 0.6667, 0.5, 0.1097], ["Si", 0.8333, 0.8333, 0.1097], ["Si", 0.6667, 1.0, 0.1097], ["Si", 0.8333, 0.3333, 0.1097], ["Si", 0.0, 0.6667, 0.1097], ["Si", 0.0, 0.1667, 0.1097], ["C", 0.1667, 0.6667, 0.1234], ["C", 0.3333, 0.0, 0.1234], ["C", 0.1667, 0.1667, 0.1234], ["C", 0.3333, 0.5, 0.1234], ["C", 0.5, 0.8333, 0.1234], ["C", 0.5, 0.3333, 0.1234], ["C", 0.6667, 0.6667, 0.1234], ["C", 0.8333, 0.0, 0.1234], ["C", 0.6667, 0.1667, 0.1234], ["C", 0.8333, 0.5, 0.1234], ["C", 0.0, 0.8333, 0.1234], ["C", 0.0, 0.3333, 0.1234], ["Si", 0.1667, 0.6667, 0.1645], ["Si", 0.3333, 0.0, 0.1645], ["Si", 0.1667, 0.1667, 0.1645], ["Si", 0.3333, 0.5, 0.1645], ["Si", 0.5, 0.8333, 0.1645], ["Si", 0.5, 0.3333, 0.1645], ["Si", 0.6667, 0.6667, 0.1645], ["Si", 0.8333, 0.0, 0.1645], ["Si", 0.6667, 0.1667, 0.1645], ["Si", 0.8333, 0.5, 0.1645], ["Si", 0.0, 0.8333, 0.1645], ["Si", 0.0, 0.3333, 0.1645], ["C", 1.0, 0.5, 0.1781], ["C", 0.1667, 0.8333, 0.1781], ["C", 0.0, 0.0, 0.1781], ["C", 0.1667, 0.3333, 0.1781], ["C", 0.3333, 0.6667, 0.1781], ["C", 0.3333, 0.1667, 0.1781], ["C", 0.5, 0.5, 0.1781], ["C", 0.6667, 0.8333, 0.1781], ["C", 0.5, 1.0, 0.1781], ["C", 0.6667, 0.3333, 0.1781], ["C", 0.8333, 0.6667, 0.1781], ["C", 0.8333, 0.1667, 0.1781], ["Si", 1.0, 0.5, 0.2194], ["Si", 0.1667, 0.8333, 0.2194], ["Si", 0.0, 0.0, 0.2194], ["Si", 0.1667, 0.3333, 0.2194], ["Si", 0.3333, 0.6667, 0.2194], ["Si", 0.3333, 0.1667, 0.2194], ["Si", 0.5, 0.5, 0.2194], ["Si", 0.6667, 0.8333, 0.2194], ["Si", 0.5, 1.0, 0.2194], ["Si", 0.6667, 0.3333, 0.2194], ["Si", 0.8333, 0.6667, 0.2194], ["Si", 0.8333, 0.1667, 0.2194], ["C", 0.1667, 0.6667, 0.2331], ["C", 0.3333, 0.0, 0.2331], ["C", 0.1667, 0.1667, 0.2331], ["C", 0.3333, 0.5, 0.2331], ["C", 0.5, 0.8333, 0.2331], ["C", 0.5, 0.3333, 0.2331], ["C", 0.6667, 0.6667, 0.2331], ["C", 0.8333, 0.0, 0.2331], ["C", 0.6667, 0.1667, 0.2331], ["C", 0.8333, 0.5, 0.2331], ["C", 0.0, 0.8333, 0.2331], ["C", 0.0, 0.3333, 0.2331], ["H", 0.1667, 0.6667, 0.2564], ["H", 0.3333, 0.0, 0.2564], ["H", 0.1667, 0.1667, 0.2564], ["H", 0.3333, 0.5, 0.2564], ["H", 0.5, 0.8333, 0.2564], ["H", 0.5, 0.3333, 0.2564], ["H", 0.6667, 0.6667, 0.2564], ["H", 0.8333, 0.0, 0.2564], ["H", 0.6667, 0.1667, 0.2564], ["H", 0.8333, 0.5, 0.2564], ["H", 0.0, 0.8333, 0.2564], ["H", 0.0, 0.3333, 0.2564], ["Si", 0.1429, 0.9707, 0.6967], ["O", 0.1907, 0.2386, 0.8298], ["Si", 0.172, 0.8659, 0.9306], ["N", 0.8495, 0.5901, 0.7343], ["O", 0.422, 0.5961, 0.6766], ["O", 0.5491, 0.5396, 0.7446], ["Si", 0.5375, 0.7587, 0.6907], ["Si", 0.014, 0.9339, 0.7962], ["O", 0.9951, 0.8336, 0.6826], ["O", 0.157, 0.5093, 0.9189], ["O", 0.8349, 0.4548, 0.9171], ["N", 0.7037, 0.7648, 0.694], ["O", 0.1782, 0.0522, 0.7859], ["N", 0.8367, 0.2148, 0.9612], ["O", 0.6568, 0.4609, 0.877], ["Ga", 0.8497, 0.3799, 0.7906], ["O", 0.3048, 0.8306, 0.9218], ["O", 0.2123, 0.4408, 0.7274], ["Si", 0.6531, 0.3349, 0.6671], ["O", 0.4526, 0.2259, 0.8586], ["O", 0.0316, 0.7166, 0.9198], ["Ga", 0.4953, 0.3249, 0.7199], ["O", 0.2792, 0.9353, 0.6899], ["O", 0.3406, 0.6534, 0.6302], ["O", 0.255, 0.5506, 0.8379], ["O", 0.5133, 0.0556, 0.8132], ["O", 0.1539, 0.7329, 0.746], ["Ga", 0.2614, 0.7551, 0.7088], ["Si", 0.2699, 0.0817, 0.7562], ["Si", 0.4835, 0.3228, 0.9518], ["O", 0.8414, 0.0467, 0.8707], ["Ga", 0.5523, 0.4428, 0.7822], ["O", 0.3567, 0.2575, 0.7486], ["O", 0.6674, 0.3544, 0.6321], ["Si", 0.9145, 0.5865, 0.9404], ["Ga", 0.7294, 0.6581, 0.7214], ["O", 0.8569, 0.8842, 0.9172], ["N", 0.007, 0.2767, 0.6869], ["Ga", 0.0968, 0.2029, 0.6619], ["O", 0.4002, 0.6928, 0.9009], ["O", 0.0469, 0.3553, 0.8692], ["O", 0.3562, 0.1626, 0.6325], ["Ga", 0.8587, 0.2157, 0.8588], ["Si", 0.8112, 0.4212, 0.7203], ["O", 0.3309, 0.6034, 0.7784], ["N", 0.1736, 0.8366, 0.6328], ["O", 0.5161, 0.8124, 0.8207], ["O", 0.9022, 0.9934, 0.7979], ["O", 0.6873, 0.829, 0.6327], ["O", 0.8533, 0.686, 0.6351], ["O", 0.994, 0.5279, 0.9638], ["Ga", 0.8475, 0.486, 0.8767], ["O", 0.9994, 0.9992, 0.9664], ["O", 0.9991, 0.5131, 0.634], ["N", 0.2052, 0.3624, 0.6365], ["O", 0.9541, 0.8061, 0.7706], ["Si", 0.9834, 0.6811, 0.7584], ["O", 0.6872, 0.8242, 0.9646], ["Ga", 0.5834, 0.1732, 0.7649], ["O", 0.004, 0.191, 0.7463], ["Si", 0.631, 0.0502, 0.654], ["Si", 0.0444, 0.3208, 0.7232], ["O", 0.113, 0.6305, 0.6842], ["O", 0.2593, 0.7992, 0.8134], ["Si", 0.2954, 0.6694, 0.929], ["N", 0.8268, 0.6633, 0.9595], ["O", 0.9993, 0.1626, 0.9188], ["Ga", 0.8979, 0.1355, 0.779], ["O", 0.5017, 0.4751, 0.9648], ["Si", 0.3622, 0.5245, 0.645], ["O", 0.367, 0.4397, 0.8772], ["O", 0.1573, 0.323, 0.9639], ["N", 0.4918, 0.4898, 0.8155], ["N", 0.8184, 0.4334, 0.6831], ["O", 0.5084, 0.0038, 0.9644], ["N", 0.434, 0.7551, 0.7201], ["N", 0.6492, 0.341, 0.7945], ["O", 0.3941, 0.0368, 0.7582], ["N", 0.3259, 0.1854, 0.9634], ["O", 0.5859, 0.9143, 0.6748], ["Ga", 0.8241, 0.8237, 0.6582], ["O", 0.6002, 0.1614, 0.6723], ["Ga", 0.5368, 0.5126, 0.8968], ["Si", 0.4292, 0.8962, 0.8279], ["O", 0.6211, 0.6562, 0.9204], ["Ga", 0.4271, 0.6204, 0.8149], ["Ga", 0.028, 0.6995, 0.6561], ["O", 0.9869, 0.0178, 0.6364], ["Ga", 0.3742, 0.3405, 0.8425], ["N", 0.7257, 0.2817, 0.8629], ["Ga", 0.659, 0.1331, 0.942], ["Ga", 0.2089, 0.6739, 0.7808], ["Ga", 0.1178, 0.3554, 0.8312], ["Ga", 0.0548, 0.7103, 0.8266], ["O", 0.3323, 0.666, 0.9627], ["O", 0.0107, 0.6049, 0.8588], ["O", 0.5333, 0.3699, 0.6818], ["O", 0.9343, 0.2826, 0.8147], ["Ga", 0.2365, 0.5135, 0.8794], ["O", 0.4957, 0.3324, 0.916], ["O", 0.1698, 0.8507, 0.9656], ["Si", 0.572, 0.2731, 0.8869], ["N", 0.6443, 0.2986, 0.7325], ["O", 0.7604, 0.1864, 0.7738], ["O", 0.1836, 0.0074, 0.917], ["Si", 0.846, 0.0212, 0.9053], ["Ga", 0.1441, 0.12, 0.9423], ["Ga", 0.9887, 0.4284, 0.6711], ["O", 0.1873, 0.1231, 0.6824], ["O", 0.1484, 0.9865, 0.7316], ["Ga", 0.3239, 0.9952, 0.6497], ["O", 0.6801, 0.9952, 0.9154], ["N", 0.9984, 0.5845, 0.7893], ["Ga", 0.4905, 0.9202, 0.8972], ["O", 0.9448, 0.3993, 0.7328], ["O", 0.5488, 0.134, 0.9081], ["O", 0.4154, 0.9156, 0.8623], ["O", 0.6262, 0.3138, 0.9644], ["O", 0.4922, 0.9914, 0.6307], ["Ga", 0.3834, 0.5808, 0.7402], ["Si", 0.7537, 0.7588, 0.9409], ["Ga", 0.5922, 0.2336, 0.8301], ["O", 0.7807, 0.1332, 0.6347], ["O", 0.0151, 0.8545, 0.8259], ["O", 0.4953, 0.5116, 0.6303], ["Ga", 0.0146, 0.3237, 0.9409]]}, "structure_after_r2scan": {"lattice_angstrom": [[9.228, 5.328, 0.0], [-9.228, 5.328, 0.0], [0.0, 0.0, 45.911]], "sites_fractional": [["Si", 0.0015, 0.5003, 0.598], ["Si", 0.1672, 0.833, 0.5966], ["Si", 0.9999, 0.0039, 0.5993], ["Si", 0.1743, 0.3374, 0.5989], ["Si", 0.3342, 0.6657, 0.5951], ["Si", 0.3383, 0.1665, 0.5974], ["Si", 0.502, 0.501, 0.5948], ["Si", 0.6716, 0.8304, 0.5974], ["Si", 0.4984, 0.9971, 0.594], ["Si", 0.6667, 0.3374, 0.5969], ["Si", 0.8377, 0.6695, 0.5982], ["Si", 0.8239, 0.1592, 0.5983], ["C", 0.1661, 0.6649, 0.5829], ["C", 0.3336, 0.9989, 0.5823], ["C", 0.1688, 0.1673, 0.5852], ["C", 0.3339, 0.4997, 0.5816], ["C", 0.5038, 0.8326, 0.5831], ["C", 0.5009, 0.3337, 0.5828], ["C", 0.671, 0.6659, 0.583], ["C", 0.8341, 0.0008, 0.5837], ["C", 0.6654, 0.1683, 0.5834], ["C", 0.8361, 0.5021, 0.5841], ["C", 0.0003, 0.8369, 0.5841], ["C", 0.9982, 0.3293, 0.5865], ["Si", 0.1661, 0.666, 0.5421], ["Si", 0.3329, 0.9997, 0.5417], ["Si", 0.1667, 0.1665, 0.543], ["Si", 0.3327, 0.4992, 0.5415], ["Si", 0.501, 0.8328, 0.5419], ["Si", 0.5, 0.3331, 0.5419], ["Si", 0.6681, 0.6668, 0.5421], ["Si", 0.8338, 0.0003, 0.5425], ["Si", 0.6667, 0.1673, 0.542], ["Si", 0.8339, 0.501, 0.5425], ["Si", 0.9996, 0.8343, 0.5427], ["Si", 0.9995, 0.3322, 0.5433], ["C", 0.1667, 0.5, 0.5285], ["C", 0.3333, 0.8333, 0.5285], ["C", 0.1667, 1.0, 0.5285], ["C", 0.3333, 0.3333, 0.5285], ["C", 0.5, 0.6667, 0.5285], ["C", 0.5, 0.1667, 0.5285], ["C", 0.6667, 0.5, 0.5285], ["C", 0.8333, 0.8333, 0.5285], ["C", 0.6667, 1.0, 0.5285], ["C", 0.8333, 0.3333, 0.5285], ["C", 0.0, 0.6667, 0.5285], ["C", 0.0, 0.1667, 0.5285], ["Si", 0.1667, 0.5, 0.4872], ["Si", 0.3333, 0.8333, 0.4872], ["Si", 0.1667, 1.0, 0.4872], ["Si", 0.3333, 0.3333, 0.4872], ["Si", 0.5, 0.6667, 0.4872], ["Si", 0.5, 0.1667, 0.4872], ["Si", 0.6667, 0.5, 0.4872], ["Si", 0.8333, 0.8333, 0.4872], ["Si", 0.6667, 1.0, 0.4872], ["Si", 0.8333, 0.3333, 0.4872], ["Si", 0.0, 0.6667, 0.4872], ["Si", 0.0, 0.1667, 0.4872], ["C", 0.1667, 0.6667, 0.4735], ["C", 0.3333, 0.0, 0.4735], ["C", 0.1667, 0.1667, 0.4735], ["C", 0.3333, 0.5, 0.4735], ["C", 0.5, 0.8333, 0.4735], ["C", 0.5, 0.3333, 0.4735], ["C", 0.6667, 0.6667, 0.4735], ["C", 0.8333, 0.0, 0.4735], ["C", 0.6667, 0.1667, 0.4735], ["C", 0.8333, 0.5, 0.4735], ["C", 0.0, 0.8333, 0.4735], ["C", 0.0, 0.3333, 0.4735], ["Si", 0.1667, 0.6667, 0.4324], ["Si", 0.3333, 0.0, 0.4324], ["Si", 0.1667, 0.1667, 0.4324], ["Si", 0.3333, 0.5, 0.4324], ["Si", 0.5, 0.8333, 0.4324], ["Si", 0.5, 0.3333, 0.4324], ["Si", 0.6667, 0.6667, 0.4324], ["Si", 0.8333, 0.0, 0.4324], ["Si", 0.6667, 0.1667, 0.4324], ["Si", 0.8333, 0.5, 0.4324], ["Si", 0.0, 0.8333, 0.4324], ["Si", 0.0, 0.3333, 0.4324], ["C", 1.0, 0.5, 0.4188], ["C", 0.1667, 0.8333, 0.4188], ["C", 0.0, 0.0, 0.4188], ["C", 0.1667, 0.3333, 0.4188], ["C", 0.3333, 0.6667, 0.4188], ["C", 0.3333, 0.1667, 0.4188], ["C", 0.5, 0.5, 0.4188], ["C", 0.6667, 0.8333, 0.4188], ["C", 0.5, 1.0, 0.4188], ["C", 0.6667, 0.3333, 0.4188], ["C", 0.8333, 0.6667, 0.4188], ["C", 0.8333, 0.1667, 0.4188], ["Si", 1.0, 0.5, 0.3775], ["Si", 0.1667, 0.8333, 0.3775], ["Si", 0.0, 0.0, 0.3775], ["Si", 0.1667, 0.3333, 0.3775], ["Si", 0.3333, 0.6667, 0.3775], ["Si", 0.3333, 0.1667, 0.3775], ["Si", 0.5, 0.5, 0.3775], ["Si", 0.6667, 0.8333, 0.3775], ["Si", 0.5, 1.0, 0.3775], ["Si", 0.6667, 0.3333, 0.3775], ["Si", 0.8333, 0.6667, 0.3775], ["Si", 0.8333, 0.1667, 0.3775], ["C", 0.1667, 0.6667, 0.3638], ["C", 0.3333, 0.0, 0.3638], ["C", 0.1667, 0.1667, 0.3638], ["C", 0.3333, 0.5, 0.3638], ["C", 0.5, 0.8333, 0.3638], ["C", 0.5, 0.3333, 0.3638], ["C", 0.6667, 0.6667, 0.3638], ["C", 0.8333, 0.0, 0.3638], ["C", 0.6667, 0.1667, 0.3638], ["C", 0.8333, 0.5, 0.3638], ["C", 0.0, 0.8333, 0.3638], ["C", 0.0, 0.3333, 0.3638], ["H", 0.1667, 0.6667, 0.3405], ["H", 0.3333, 0.0, 0.3405], ["H", 0.1667, 0.1667, 0.3405], ["H", 0.3333, 0.5, 0.3405], ["H", 0.5, 0.8333, 0.3405], ["H", 0.5, 0.3333, 0.3405], ["H", 0.6667, 0.6667, 0.3405], ["H", 0.8333, 0.0, 0.3405], ["H", 0.6667, 0.1667, 0.3405], ["H", 0.8333, 0.5, 0.3405], ["H", 0.0, 0.8333, 0.3405], ["H", 0.0, 0.3333, 0.3405], ["Si", 0.9978, 0.5048, 0.0001], ["Si", 0.1666, 0.8373, 0.0008], ["Si", 0.9976, 0.9997, 0.0011], ["Si", 0.1648, 0.3308, 0.9998], ["Si", 0.3327, 0.6662, 0.9991], ["Si", 0.3276, 0.1656, 0.0006], ["Si", 0.4989, 0.4962, 0.0004], ["Si", 0.6695, 0.8327, 0.9997], ["Si", 0.4999, 0.9994, 0.9995], ["Si", 0.6593, 0.3281, 0.001], ["Si", 0.8307, 0.6657, 0.9985], ["Si", 0.8338, 0.1752, 0.9981], ["C", 0.1672, 0.6687, 0.013], ["C", 0.3337, 0.001, 0.0137], ["C", 0.1635, 0.1661, 0.0147], ["C", 0.3326, 0.4995, 0.0125], ["C", 0.4999, 0.8313, 0.0124], ["C", 0.4968, 0.3312, 0.015], ["C", 0.6655, 0.6647, 0.0133], ["C", 0.8315, 0.0037, 0.0129], ["C", 0.6653, 0.166, 0.0137], ["C", 0.8286, 0.4982, 0.0128], ["C", 0.9967, 0.8308, 0.0138], ["C", 0.0014, 0.3384, 0.0129], ["Si", 0.1671, 0.667, 0.0546], ["Si", 0.3336, 0.0005, 0.0548], ["Si", 0.1662, 0.1666, 0.0552], ["Si", 0.3332, 0.4999, 0.0544], ["Si", 0.5, 0.8328, 0.0543], ["Si", 0.4993, 0.3326, 0.0554], ["Si", 0.6668, 0.6662, 0.0546], ["Si", 0.8327, 0.0011, 0.0543], ["Si", 0.6665, 0.1663, 0.0547], ["Si", 0.8322, 0.4998, 0.0546], ["Si", 0.9989, 0.8324, 0.0547], ["Si", 0.0001, 0.3339, 0.0544], ["C", 0.1667, 0.5, 0.0684], ["C", 0.3333, 0.8333, 0.0684], ["C", 0.1667, 1.0, 0.0684], ["C", 0.3333, 0.3333, 0.0684], ["C", 0.5, 0.6667, 0.0684], ["C", 0.5, 0.1667, 0.0684], ["C", 0.6667, 0.5, 0.0684], ["C", 0.8333, 0.8333, 0.0684], ["C", 0.6667, 1.0, 0.0684], ["C", 0.8333, 0.3333, 0.0684], ["C", 0.0, 0.6667, 0.0684], ["C", 0.0, 0.1667, 0.0684], ["Si", 0.1667, 0.5, 0.1097], ["Si", 0.3333, 0.8333, 0.1097], ["Si", 0.1667, 1.0, 0.1097], ["Si", 0.3333, 0.3333, 0.1097], ["Si", 0.5, 0.6667, 0.1097], ["Si", 0.5, 0.1667, 0.1097], ["Si", 0.6667, 0.5, 0.1097], ["Si", 0.8333, 0.8333, 0.1097], ["Si", 0.6667, 1.0, 0.1097], ["Si", 0.8333, 0.3333, 0.1097], ["Si", 0.0, 0.6667, 0.1097], ["Si", 0.0, 0.1667, 0.1097], ["C", 0.1667, 0.6667, 0.1234], ["C", 0.3333, 0.0, 0.1234], ["C", 0.1667, 0.1667, 0.1234], ["C", 0.3333, 0.5, 0.1234], ["C", 0.5, 0.8333, 0.1234], ["C", 0.5, 0.3333, 0.1234], ["C", 0.6667, 0.6667, 0.1234], ["C", 0.8333, 0.0, 0.1234], ["C", 0.6667, 0.1667, 0.1234], ["C", 0.8333, 0.5, 0.1234], ["C", 0.0, 0.8333, 0.1234], ["C", 0.0, 0.3333, 0.1234], ["Si", 0.1667, 0.6667, 0.1645], ["Si", 0.3333, 0.0, 0.1645], ["Si", 0.1667, 0.1667, 0.1645], ["Si", 0.3333, 0.5, 0.1645], ["Si", 0.5, 0.8333, 0.1645], ["Si", 0.5, 0.3333, 0.1645], ["Si", 0.6667, 0.6667, 0.1645], ["Si", 0.8333, 0.0, 0.1645], ["Si", 0.6667, 0.1667, 0.1645], ["Si", 0.8333, 0.5, 0.1645], ["Si", 0.0, 0.8333, 0.1645], ["Si", 0.0, 0.3333, 0.1645], ["C", 1.0, 0.5, 0.1781], ["C", 0.1667, 0.8333, 0.1781], ["C", 0.0, 0.0, 0.1781], ["C", 0.1667, 0.3333, 0.1781], ["C", 0.3333, 0.6667, 0.1781], ["C", 0.3333, 0.1667, 0.1781], ["C", 0.5, 0.5, 0.1781], ["C", 0.6667, 0.8333, 0.1781], ["C", 0.5, 1.0, 0.1781], ["C", 0.6667, 0.3333, 0.1781], ["C", 0.8333, 0.6667, 0.1781], ["C", 0.8333, 0.1667, 0.1781], ["Si", 1.0, 0.5, 0.2194], ["Si", 0.1667, 0.8333, 0.2194], ["Si", 0.0, 0.0, 0.2194], ["Si", 0.1667, 0.3333, 0.2194], ["Si", 0.3333, 0.6667, 0.2194], ["Si", 0.3333, 0.1667, 0.2194], ["Si", 0.5, 0.5, 0.2194], ["Si", 0.6667, 0.8333, 0.2194], ["Si", 0.5, 1.0, 0.2194], ["Si", 0.6667, 0.3333, 0.2194], ["Si", 0.8333, 0.6667, 0.2194], ["Si", 0.8333, 0.1667, 0.2194], ["C", 0.1667, 0.6667, 0.2331], ["C", 0.3333, 0.0, 0.2331], ["C", 0.1667, 0.1667, 0.2331], ["C", 0.3333, 0.5, 0.2331], ["C", 0.5, 0.8333, 0.2331], ["C", 0.5, 0.3333, 0.2331], ["C", 0.6667, 0.6667, 0.2331], ["C", 0.8333, 0.0, 0.2331], ["C", 0.6667, 0.1667, 0.2331], ["C", 0.8333, 0.5, 0.2331], ["C", 0.0, 0.8333, 0.2331], ["C", 0.0, 0.3333, 0.2331], ["H", 0.1667, 0.6667, 0.2564], ["H", 0.3333, 0.0, 0.2564], ["H", 0.1667, 0.1667, 0.2564], ["H", 0.3333, 0.5, 0.2564], ["H", 0.5, 0.8333, 0.2564], ["H", 0.5, 0.3333, 0.2564], ["H", 0.6667, 0.6667, 0.2564], ["H", 0.8333, 0.0, 0.2564], ["H", 0.6667, 0.1667, 0.2564], ["H", 0.8333, 0.5, 0.2564], ["H", 0.0, 0.8333, 0.2564], ["H", 0.0, 0.3333, 0.2564], ["Si", 0.1505, 0.9681, 0.6971], ["O", 0.1928, 0.2269, 0.8296], ["Si", 0.1725, 0.8613, 0.9306], ["N", 0.8582, 0.587, 0.7337], ["O", 0.4264, 0.5936, 0.6763], ["O", 0.5518, 0.5274, 0.7421], ["Si", 0.543, 0.7559, 0.6901], ["Si", 0.025, 0.9272, 0.7965], ["O", 0.0013, 0.8299, 0.684], ["O", 0.1548, 0.5016, 0.9192], ["O", 0.8348, 0.4508, 0.9172], ["N", 0.7097, 0.7626, 0.6931], ["O", 0.1918, 0.0425, 0.7871], ["N", 0.837, 0.2146, 0.9613], ["O", 0.6593, 0.457, 0.8768], ["Ga", 0.8541, 0.3725, 0.7911], ["O", 0.3046, 0.8245, 0.9217], ["O", 0.219, 0.4256, 0.7268], ["Si", 0.6578, 0.3323, 0.6671], ["O", 0.4562, 0.2175, 0.8587], ["O", 0.0324, 0.7114, 0.9198], ["Ga", 0.5097, 0.3351, 0.721], ["O", 0.286, 0.9324, 0.69], ["O", 0.3413, 0.6508, 0.6303], ["O", 0.2565, 0.5392, 0.8376], ["O", 0.5226, 0.0435, 0.8147], ["O", 0.1613, 0.7279, 0.7459], ["Ga", 0.2686, 0.7528, 0.7082], ["Si", 0.2844, 0.0757, 0.7576], ["Si", 0.4843, 0.3202, 0.9519], ["O", 0.8409, 0.0409, 0.8706], ["Ga", 0.5397, 0.4144, 0.7812], ["O", 0.3795, 0.2562, 0.753], ["O", 0.6693, 0.351, 0.6322], ["Si", 0.914, 0.583, 0.9407], ["Ga", 0.7418, 0.6563, 0.7195], ["O", 0.8569, 0.8791, 0.917], ["N", 0.0093, 0.2705, 0.6863], ["Ga", 0.1007, 0.1975, 0.6614], ["O", 0.3972, 0.682, 0.9011], ["O", 0.0525, 0.3456, 0.8698], ["O", 0.3568, 0.1612, 0.6325], ["Ga", 0.8622, 0.2123, 0.8593], ["Si", 0.8204, 0.4176, 0.7199], ["O", 0.3343, 0.5927, 0.7775], ["N", 0.1749, 0.8361, 0.6331], ["O", 0.5174, 0.7964, 0.8209], ["O", 0.9164, 0.9907, 0.7976], ["O", 0.6884, 0.8275, 0.6324], ["O", 0.8557, 0.6846, 0.6352], ["O", 0.9938, 0.5262, 0.964], ["Ga", 0.8497, 0.4823, 0.8771], ["O", 0.9996, 0.9964, 0.9662], ["O", 0.0018, 0.5123, 0.6339], ["N", 0.2058, 0.36, 0.6365], ["O", 0.9657, 0.8028, 0.7704], ["Si", 0.9905, 0.6753, 0.7581], ["O", 0.6869, 0.8209, 0.9645], ["Ga", 0.5945, 0.1674, 0.7639], ["O", 0.0068, 0.181, 0.7452], ["Si", 0.6327, 0.0478, 0.6538], ["Si", 0.0488, 0.3126, 0.7224], ["O", 0.1193, 0.6271, 0.684], ["O", 0.265, 0.7895, 0.8132], ["Si", 0.2929, 0.6616, 0.9291], ["N", 0.8266, 0.6603, 0.9595], ["O", 0.9972, 0.1577, 0.9188], ["Ga", 0.9044, 0.1267, 0.7782], ["O", 0.5018, 0.4724, 0.9647], ["Si", 0.363, 0.5217, 0.6448], ["O", 0.3698, 0.4325, 0.8769], ["O", 0.1564, 0.3179, 0.9639], ["N", 0.4895, 0.4731, 0.8145], ["N", 0.8246, 0.43, 0.6828], ["O", 0.5089, 0.0009, 0.9643], ["N", 0.439, 0.7493, 0.7198], ["N", 0.6513, 0.3269, 0.7945], ["O", 0.4057, 0.0272, 0.7586], ["N", 0.327, 0.1828, 0.9633], ["O", 0.5875, 0.9113, 0.6746], ["Ga", 0.8276, 0.8241, 0.657], ["O", 0.6029, 0.1587, 0.6726], ["Ga", 0.5394, 0.5083, 0.8966], ["Si", 0.4337, 0.8829, 0.8285], ["O", 0.6223, 0.653, 0.9199], ["Ga", 0.4263, 0.6049, 0.8142], ["Ga", 0.0316, 0.6963, 0.6562], ["O", 0.988, 0.0144, 0.6363], ["Ga", 0.3759, 0.3295, 0.8427], ["N", 0.7286, 0.2775, 0.8635], ["Ga", 0.66, 0.1302, 0.9424], ["Ga", 0.2151, 0.6661, 0.7804], ["Ga", 0.1199, 0.3433, 0.8318], ["Ga", 0.0607, 0.7007, 0.8263], ["O", 0.3303, 0.6614, 0.9627], ["O", 0.0124, 0.5936, 0.8583], ["O", 0.541, 0.3698, 0.6825], ["O", 0.9363, 0.276, 0.8157], ["Ga", 0.2393, 0.5067, 0.8795], ["O", 0.4988, 0.3289, 0.9159], ["O", 0.1701, 0.8472, 0.9655], ["Si", 0.5753, 0.2691, 0.887], ["N", 0.6536, 0.2968, 0.7326], ["O", 0.7697, 0.1799, 0.7733], ["O", 0.1828, 0.0023, 0.917], ["Si", 0.846, 0.0162, 0.9053], ["Ga", 0.146, 0.1162, 0.9426], ["Ga", 0.9956, 0.4254, 0.6703], ["O", 0.1912, 0.1182, 0.6821], ["O", 0.1658, 0.994, 0.7319], ["Ga", 0.3255, 0.9949, 0.6496], ["O", 0.6806, 0.9906, 0.9156], ["N", 0.0041, 0.5767, 0.7889], ["Ga", 0.4918, 0.9179, 0.898], ["O", 0.9534, 0.3948, 0.7324], ["O", 0.5502, 0.1293, 0.9081], ["O", 0.4147, 0.8989, 0.8629], ["O", 0.6263, 0.3112, 0.9645], ["O", 0.4935, 0.9904, 0.6308], ["Ga", 0.3874, 0.5728, 0.7389], ["Si", 0.7533, 0.755, 0.9409], ["Ga", 0.5956, 0.2226, 0.8304], ["O", 0.7817, 0.1315, 0.6344], ["O", 0.0207, 0.8446, 0.826], ["O", 0.4958, 0.5098, 0.6301], ["Ga", 0.0139, 0.3182, 0.9411]]}, "definitions": "The barrier for holes is the channel's valence edge less the insulator's, and that for electrons is the insulator's conduction edge less the channel's. By our own rule, the glass's valence edge passes over one filled level for every 20 anions, which in oxides usually puts it 0.2 to 0.7 eV under the highest, and with nitrogen can put it further. Its conduction edge passes over up to as many empty levels that are spread over fewer than ten atoms.", "run_times": ["r²SCAN and HSE06 on the channel's crystal (8 atoms): 8 s on 16 vCPUs (Intel Xeon).", "melt, quench and vibrations of the glass with PET-MAD, 6 runs (122 atoms): 2,170 to 2,430 s each on 4 vCPUs (AMD EPYC).", "r²SCAN relaxation of the glass in the DFT code, 6 runs (122 atoms): 213 to 1,553 s each on 16 vCPUs (AMD EPYC, Intel Xeon).", "levels of the glass in the DFT code, once with HSE06 and twice with dielectric-dependent PBE0, 6 runs (122 atoms): 435 to 657 s each on 16 vCPUs (AMD EPYC, Intel Xeon).", "melt and quench of the insulator on the channel with PET-MAD, 10 runs (294 atoms): 755 to 1,764 s each on 16 vCPUs (AMD EPYC, Intel Xeon).", "r²SCAN relaxation of the stack in the DFT code, 10 runs (390 atoms): 219 to 410 s each on 16 vCPUs (AMD EPYC, Intel Xeon)."]}